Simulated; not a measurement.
{"formula": "AuSbSe", "space_group": "Cm", "property": "Bader charges", "method": {"name": "r²SCAN+rVV10, with Bader's analysis of the density", "program": "our DFT code", "known_error": "In our tests on over 100 crystals, our DFT code's and VASP's mean charges of an element differed by 0.01 e in the median, and by about 0.3 e at most, in perchlorates, where our DFT code's match a calculation with all the electrons."}, "notes": ["A Bader charge is not an oxidation state: in a salt it's usually smaller, and in an alloy it also counts how the atoms share the space.", "Our own script averages the atoms' charges, and gives any maximum of the density on a bond between two like atoms of a non-metal or metalloid to those atoms.", "Electrons between the atoms, as in an electride, count as an atom's unless the density has a maximum there.", "The values leave out spin–orbit coupling."], "caution": "The crystal's structure or ground state is in some doubt; see the notes after the results.", "values": {"mean_charges_e": {"Au": -0.31, "Sb": 0.74, "Se": -0.43}, "mean_basin_volumes_Å3": {"Au": 23.8, "Sb": 24.3, "Se": 25.0}}, "structure": {"cell": {"a": 7.718, "b": 3.954, "c": 4.793, "beta": 91.77}, "sites": [["Au", "2a", 0, 0, 0], ["Sb", "2a", 0.3626, 0, 0.3007], ["Se", "2a", 0.6118, 0, 0.6946]], "relaxed_in": "r²SCAN+rVV10", "starting_structure": "a calculated one from the Alexandria database"}, "ground_state": {"method": "r²SCAN+rVV10", "program": "our DFT code", "energy_above_hull_meV_per_atom": 38, "magnetic_order": "none"}, "notes_on_the_results": {"notes": ["The remaining notes are on the crystal's structure and ground state.", "Another structure of this formula, one built by analogy with a form of AuSbTe, in space group C2/c, lies 37 meV per atom below the crystal."]}, "run_times": {"this_property": ["Our DFT code, r²SCAN+rVV10 single point with Bader charges (3 atoms, 3,024 k-points): 18 s on 16 vCPUs (AMD EPYC)."]}}